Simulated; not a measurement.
{"formula": "Ce2ICl5", "space_group": "Pm", "property": "magnetic ground state among collinear orders", "method": {"name": "r²SCAN+U (U = 1 eV on Ce)", "program": "dft", "known_error": "On oxides and halides of Ce and uranium we have tested it on only two measured magnets, which are too few to give its error."}, "notes": ["The moments are spins alone, and a site's is that within a sphere whose radius is about 0.4 of its atom's shortest bond.", "A label such as Ce1 counts that element's sites, in the structure's order.", "The values with spin–orbit coupling rest on a further run, with no atom moved and the spins started along c. All the others leave it out. A small change in Ce's spin doesn't show that the coupling matters little.", "In our tests on UO₂, CeO₂ and CeF₃, the gap in r²SCAN+U was about 1 to 3 eV too narrow (against the measured gaps in Chen and Kaltsoyannis, J. Phys. Chem. C 126, 11426, 2022; Lukens et al., Chemical Science, 2023; and Itoh et al., Journal of Luminescence, 2009)."], "caution": "Some of these results are doubtful; see the notes after them.", "structure": {"cell": {"a": 7.48, "b": 4.328, "c": 7.842, "beta": 116.12}, "sites": [["Ce", "1a", 0, 0, 0], ["Ce", "1b", 0.3469, 0.5, 0.6708], ["I", "1a", 0.4255, 0, 0.4001], ["Cl", "1a", 0.0754, 0, 0.6344], ["Cl", "1a", 0.5768, 0, 0.931], ["Cl", "1b", 0.2642, 0.5, -0.0006], ["Cl", "1b", 0.7786, 0.5, 0.75], ["Cl", "1b", 0.9798, 0.5, 0.2431]], "relaxed_in": "r²SCAN+U (U = 1 eV on Ce)", "starting_structure": "a calculated one from the Open Quantum Materials Database"}, "values": {"magnetic_order": "ferromagnetic", "kind_of_order_is_decided_in_this_method": false, "net_moment_μB_per_formula_unit": 2.0, "magnetisation_T": 0.1, "site_moments_μB": {"Ce1": 0.99, "Ce2": 0.99}, "with_spin_orbit": {"sizes_of_spin_moments_μB": {"Ce": 0.98}, "net_spin_moment_μB_per_formula_unit": 1.98}, "without_it_on_the_same_k_points": {"sizes_of_spin_moments_μB": {"Ce": 0.99}, "net_spin_moment_μB_per_formula_unit": 2.0}}, "ground_state": {"method": "r²SCAN+U", "program": "dft", "energy_above_hull_meV_per_atom": 21}, "notes_on_the_results": {"notes": ["By their coarse meshes of k-points, the list's energies can be several meV off.", "The magnetic order is undecided, since the lowest states are too close to rank with confidence. One of them has opposed spins and no net moment, and the values are for another.", "No state is clearly lower than this one, of those found from 11 collinear starts. The list's distances and energies, per Ce, are from rougher runs with fewer k-points, on the structure relaxed from parallel spins. With the full k-points, and relaxed only where that promised a gain, the best other state lies 0.2 meV per Ce lower. That is so slight that parallel spins are shown by convention. The list leaves out further states, from −0.6 up.", "The electrons with a U may settle in several states, and this is the lowest that a search found in this cell. The orbitals with a U have less symmetry than the starting structure, and the atoms were free to follow. The moment on Ce is the spin alone, without the orbital moment, which opposes the spin and is usually larger. A run that starts from free atoms' orbitals, with high parallel spins, ends instead in another insulating state. That lies 23 meV per atom above the lowest state that a search of the orbitals finds, with both on a starting guess that a learned potential had relaxed and DFT hadn't."]}}